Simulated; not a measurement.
{"formula": "Y2ZrCu4Si4", "space_group": "Immm", "property": "relaxed structure and formation energy", "method": {"name": "r²SCAN", "program": "dft", "known_error": "On alloys and other crystals with few anions or none in our tests, it missed measured formation enthalpies by 0.05 eV per atom and volumes by 1.5% on average. Its competing phases and elements may have used any of our builds. Put on one zero, their energies agreed within 0.13 meV per atom in nine of ten, but about one magnetic run in fifty ended in another state."}, "notes": ["A learned potential took the relaxation's first steps, and DFT finished it. No distortion of lower symmetry was looked for, except any that an order of spins or orbitals brings, so the crystal may be unstable against one.", "The hull is built from a list of measured and predicted phases of these elements, in the same method. Most of those were relaxed by a learned potential and then loosely by DFT, which in a few left the potential's cell as it was.", "In our tests the cohesive energies of 22 transition metals missed by 0.4 eV per atom on average, and a compound carries its elements' errors in proportion.", "The states at the Fermi level are averaged over about 0.1 eV.", "A label such as Si1 counts that element's sites, in the structure's order.", "The formation energy is relative to hcp Y (ferromagnetic in r²SCAN, unlike the real metal; the moments lower that metal by about 40 meV per Y atom), ω-Zr (lower in r²SCAN than its usual form), fcc Cu and diamond Si.", "Our list of phases has no other structure of this formula, so none was compared."], "structure": {"cell": {"a": 4.099, "b": 6.405, "c": 13.443}, "sites": [["Y", "4i", 0, 0, 0.3702], ["Zr", "2b", 0, 0.5, 0.5], ["Cu", "8l", 0, 0.1893, 0.168], ["Si", "4g", 0, 0.3056, 0], ["Si", "4j", 0.5, 0, 0.2122]], "relaxed_in": "r²SCAN", "before_relaxation": {"source": "a calculated one from the Open Quantum Materials Database", "space_group": "Immm", "cell": {"a": 4.096, "b": 6.432, "c": 13.456}, "sites": [["Y", "4i", 0, 0, 0.3712], ["Zr", "2b", 0, 0.5, 0.5], ["Cu", "8l", 0, 0.1902, 0.1686], ["Si", "4g", 0, 0.3051, 0], ["Si", "4j", 0.5, 0, 0.2126]]}}, "values": {"formation_energy_eV_per_atom": -0.644, "energy_above_hull_meV_per_atom": 38, "cohesive_energy_eV_per_atom": 5.02, "band_gap_eV": 0.0, "states_at_fermi_level_per_eV_per_atom": 0.29, "unenhanced_sommerfeld_coefficient_mJ_per_K2_per_mol_of_atoms": 0.69, "density_g_per_cm3": 5.98, "volume_Å3_per_atom": 16.04, "magnetic_order": "none", "dimensions_of_bonding": 3, "is_polar": false, "nearest_neighbours_Å": {"Cu–Si": 2.38, "Zr–Si": 2.83, "Y–Cu": 2.9}, "neighbours": {"Y": "6 Cu (4 at 2.90 and 2 at 2.98 Å), 6 Si (2 at 2.95 and 4 at 2.97 Å), 1 Y at 3.49 Å and 2 Zr at 3.65 Å [2 more Si at 3.39 Å]", "Zr": "6 Si (4 at 2.83 and 2 at 2.85 Å), 8 Cu at 3.28 Å and 4 Y at 3.65 Å", "Cu": "4 Si (1 at 2.38, 2 at 2.45 and 1 at 2.56 Å), 1 Cu at 2.43 Å, 3 Y (2 at 2.90 and 1 at 2.98 Å) and 2 Zr at 3.28 Å [2 more Cu at 3.11 Å]", "Si1": "2 Cu at 2.38 Å, 1 Si at 2.49 Å, 2 Zr at 2.83 Å and 4 Y at 2.97 Å", "Si2": "6 Cu (4 at 2.45 and 2 at 2.56 Å), 1 Zr at 2.85 Å and 2 Y at 2.95 Å [2 more Y at 3.39 Å]"}, "lowest_mixture_of_other_formulas": [{"formula": "YCu2Si2", "space_group": "I4/mmm", "share_of_atoms": 0.455, "formation_energy_eV_per_atom": -0.632, "structure_is_from": "the Materials Project"}, {"formula": "YCuSi", "space_group": "P6_3/mmc", "share_of_atoms": 0.273, "formation_energy_eV_per_atom": -0.736, "structure_is_from": "the Materials Project"}, {"formula": "ZrCuSi", "space_group": "Pnma", "share_of_atoms": 0.273, "formation_energy_eV_per_atom": -0.709, "structure_is_from": "the Materials Project"}], "energy_above_that_mixture_meV_per_atom": 38}, "notes_on_the_results": {"notes": ["No lower state came from starting with parallel or opposed spins."]}, "run_times": {"relaxation_and_ground_state": ["The learned potential PET-MAD, first guess at the structure, which DFT may not use (11 atoms): 14 s on 4 vCPUs (AMD EPYC).", "r²SCAN single point, 9 runs (11 atoms): from 7 s (240 k-points, light settings) to 28 s (480 k-points) on 4 vCPUs (AMD EPYC), summing to 2.1 min.", "r²SCAN single point, 4 runs (22 atoms, spin-polarised, light settings): from 16 s (96 k-points) to 23 s (120 k-points) on 16 vCPUs (AMD EPYC), summing to 81 s.", "r²SCAN relaxation (11 atoms, 240 k-points, 5 steps): 9 s on 16 vCPUs (AMD EPYC).", "r²SCAN single point with band energies (11 atoms, 240 k-points, bands at 210 k-points): 12 s on 16 vCPUs (AMD EPYC).", "Together these used 37 vCPU-minutes."]}}